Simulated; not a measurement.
{"formula": "Ca2Sc2Sn2O", "space_group": "I4/mmm", "property": "relaxed structure and formation energy", "method": {"name": "r²SCAN", "program": "dft", "known_error": "On alloys and other crystals with few anions or none in our tests, it missed measured formation enthalpies by 0.05 eV per atom and volumes by 1.5% on average. Its competing phases and elements may have used one too. Put on one zero, their energies agreed within 0.13 meV per atom in nine of ten, but about one magnetic run in fifty ended in another state."}, "notes": ["A learned potential took the relaxation's first steps, and DFT finished it. No distortion of lower symmetry was looked for, except any that an order of spins or orbitals brings, so the crystal may be unstable against one.", "The values with spin–orbit coupling rest on a further run, with no atom moved. All the others leave it out.", "The hull is built from a list of measured and predicted phases of these elements, in the same method. Most of those were relaxed by a learned potential and then loosely by DFT, which in a few left the potential's cell as it was.", "In our tests the cohesive energies of 22 transition metals missed by 0.4 eV per atom on average, and a compound carries its elements' errors in proportion.", "The states at the Fermi level are averaged over about 0.1 eV.", "Our list of phases has no other structure of this formula, so none was compared."], "caution": "Some of these results are doubtful; see the notes after them.", "structure": {"cell": {"a": 4.455, "c": 16.284}, "sites": [["Ca", "4e", 0, 0, 0.1678], ["Sc", "4c", 0, 0.5, 0], ["Sn", "4e", 0, 0, 0.3717], ["O", "2a", 0, 0, 0]], "relaxed_in": "r²SCAN", "before_relaxation": {"source": "a calculated one from the Alexandria database", "space_group": "I4/mmm", "cell": {"a": 4.468, "c": 16.4}, "sites": [["Ca", "4e", 0, 0, 0.1679], ["Sc", "4c", 0, 0.5, 0], ["Sn", "4e", 0, 0, 0.3712], ["O", "2a", 0, 0, 0]]}}, "values": {"formation_energy_eV_per_atom": -1.553, "energy_above_hull_meV_per_atom": 0, "cohesive_energy_eV_per_atom": 4.64, "band_gap_eV": 0.0, "states_at_fermi_level_per_eV_per_atom": 0.1, "unenhanced_sommerfeld_coefficient_mJ_per_K2_per_mol_of_atoms": 0.23, "density_g_per_cm3": 4.35, "volume_Å3_per_atom": 23.09, "magnetic_order": "none", "formation_energy_with_spin_orbit_eV_per_atom": -1.555, "band_gap_with_spin_orbit_eV": 0.0, "states_at_fermi_level_with_spin_orbit_per_eV_per_atom": 0.09, "dimensions_of_bonding": 3, "is_polar": false, "nearest_neighbours_Å": {"Sc–O": 2.23, "Ca–O": 2.73, "Sc–Sn": 3.05}, "neighbours": {"Ca": "1 O at 2.73 Å and 5 Sn (4 at 3.22 and 1 at 3.32 Å)", "Sc": "2 O at 2.23 Å (180° apart), 4 Sn at 3.05 Å and 4 Sc at 3.15 Å", "Sn": "4 Sc at 3.05 Å and 5 Ca (4 at 3.22 and 1 at 3.32 Å)", "O": "4 Sc at 2.23 Å and 2 Ca at 2.73 Å [OSc₄Ca₂ octahedron, uneven bonds]"}, "shortest_distances_of_other_pairs_Å": {"Ca–Sc": 3.53}, "lowest_mixture_of_other_formulas": [{"formula": "Ca4ScSn3", "space_group": "I4/mcm", "share_of_atoms": 0.571, "formation_energy_eV_per_atom": -0.779, "structure_is_by_analogy": true}, {"formula": "Sc2O3", "space_group": "Ia-3", "share_of_atoms": 0.238, "formation_energy_eV_per_atom": -3.857, "structure_is_from": "the Materials Project"}, {"formula": "Sc5Sn3", "space_group": "P6_3/mcm", "share_of_atoms": 0.191, "formation_energy_eV_per_atom": -0.753, "structure_is_from": "the Materials Project"}], "energy_above_that_mixture_meV_per_atom": -46}, "notes_on_the_results": {"notes": ["The formation energy is relative to fcc Ca, hcp Sc (ferromagnetic in r²SCAN, unlike the real metal; the moments lower it by about 40 meV per atom), grey Sn and O₂ molecules.", "The relaxed crystal is itself among the listed phases, one from Alexandria.", "No moments survive from a start with parallel spins.", "It has no gap, as the valence and conduction bands overlap, by at least 0.44 eV.", "With spin–orbit coupling it has no gap, as the valence and conduction bands overlap by at least 0.32 eV. Without it there is none, as they overlap by at least 0.44 eV. The two overlaps come from different k-points, so a change in them needn't all be the coupling's.", "Its bands, in r²SCAN, touch or overlap only slightly, and that functional can close a real gap."]}, "run_times": {"relaxation_and_ground_state": ["The learned potential PET-MAD, first guess at the structure, which DFT may not use (7 atoms): 8 s on 4 vCPUs (Intel Xeon).", "r²SCAN single point, 4 runs (7 atoms): from 10 s (243 k-points, light settings) to 15 s (75 k-points, spin-polarised) on 4 vCPUs (AMD EPYC), summing to 48 s.", "r²SCAN relaxation (7 atoms, 243 k-points, 5 steps): 17 s on 4 vCPUs (AMD EPYC).", "r²SCAN single point with band energies, 3 runs (7 atoms, 400 k-points): from 11 s (bands at 25 k-points) to 33 s (bands at 157 k-points) on 4 vCPUs (AMD EPYC), summing to 58 s.", "r²SCAN single point with band energies (7 atoms, 400 k-points, bands at 546 k-points): 23 s on 16 vCPUs (AMD EPYC).", "r²SCAN single point with density of states (7 atoms, 147 k-points, 1,176-point k-mesh for the density of states): 16 s on 4 vCPUs (AMD EPYC).", "r²SCAN+SOC single point with density of states (7 atoms, 147 k-points, 1,176-point k-mesh for the density of states): 21 s on 16 vCPUs (AMD EPYC).", "r²SCAN+SOC single point with band energies (7 atoms, 147 k-points, bands at 12 k-points): 15 s on 4 vCPUs (AMD EPYC).", "Together these used 23 vCPU-minutes."]}}